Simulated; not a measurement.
{"formula": "CaCu2AlSi", "space_group": "Imm2", "property": "relaxed structure and formation energy", "method": {"name": "r²SCAN", "program": "dft", "known_error": "On alloys and other crystals with few anions or none in our tests, it missed measured formation enthalpies by 0.05 eV per atom and volumes by 1.5% on average. Its competing phases and elements may have used any of our builds. Put on one zero, their energies agreed within 0.13 meV per atom in nine of ten, but about one magnetic run in fifty ended in another state."}, "notes": ["A learned potential took the relaxation's first steps, and DFT finished it. No distortion of lower symmetry was looked for, except any that an order of spins or orbitals brings, so the crystal may be unstable against one.", "The hull is built from a list of measured and predicted phases of these elements, in the same method. Most of those were relaxed by a learned potential and then loosely by DFT, which in a few left the potential's cell as it was.", "In our tests the cohesive energies of 22 transition metals missed by 0.4 eV per atom on average, and a compound carries its elements' errors in proportion.", "The states at the Fermi level are averaged over about 0.1 eV.", "A label such as Cu1 counts that element's sites, in the structure's order.", "The formation energy is relative to fcc Ca, fcc Cu, fcc Al and diamond Si.", "Our list of phases has no other structure of this formula, so none was compared."], "values": {"formation_energy_eV_per_atom": -0.339, "energy_above_hull_meV_per_atom": 69, "cohesive_energy_eV_per_atom": 3.97, "band_gap_eV": 0.0, "states_at_fermi_level_per_eV_per_atom": 0.37, "unenhanced_sommerfeld_coefficient_mJ_per_K2_per_mol_of_atoms": 0.88, "density_g_per_cm3": 4.36, "volume_Å3_per_atom": 16.92, "magnetic_order": "none", "dimensions_of_bonding": 3, "is_polar": true, "nearest_neighbours_Å": {"Cu–Si": 2.34, "Cu–Al": 2.47, "Ca–Cu": 3.07}, "neighbours": {"Ca": "8 Cu (4 at 3.07, 2 at 3.21 and 2 at 3.41 Å), 4 Si at 3.07 Å and 4 Al (2 at 3.28 and 2 at 3.34 Å)", "Cu1": "1 Si at 2.34 Å, 2 Al at 2.47 Å, 2 Cu at 2.55 Å and 4 Ca at 3.07 Å", "Cu2": "2 Si at 2.41 Å, 2 Cu at 2.55 Å, 4 Al at 2.84 Å and 4 Ca (2 at 3.21 and 2 at 3.41 Å)", "Al": "6 Cu (2 at 2.47 and 4 at 2.84 Å), 2 Si at 2.50 Å and 4 Ca (2 at 3.28 and 2 at 3.34 Å) [distorted cuboctahedron]", "Si": "3 Cu (1 at 2.34 and 2 at 2.41 Å), 2 Al at 2.50 Å and 4 Ca at 3.07 Å"}, "lowest_mixture_of_other_formulas": [{"formula": "CaCu6Al5", "space_group": "Fddd", "share_of_atoms": 0.48, "formation_energy_eV_per_atom": -0.342, "structure_is_by_analogy": true}, {"formula": "Ca2CuSi3", "space_group": "Fmmm", "share_of_atoms": 0.27, "formation_energy_eV_per_atom": -0.568, "structure_is_by_analogy": true}, {"formula": "CaCu2Si", "space_group": "P6_3/mmc", "share_of_atoms": 0.23, "formation_energy_eV_per_atom": -0.344, "structure_is_from": "Alexandria"}, {"formula": "Ca5Si3", "space_group": "I4/mcm", "share_of_atoms": 0.02, "formation_energy_eV_per_atom": -0.564, "structure_is_from": "the Materials Project"}], "energy_above_that_mixture_meV_per_atom": 69}, "structure": {"cell": {"a": 4, "b": 4.016, "c": 10.533}, "sites": [["Ca", "2a", 0, 0, 0], ["Cu", "2a", 0, 0, 0.3891], ["Cu", "2b", 0, 0.5, 0.7383], ["Al", "2b", 0, 0.5, 0.2532], ["Si", "2a", 0, 0, 0.6112]], "relaxed_in": "r²SCAN", "before_relaxation": {"source": "a calculated one from the Alexandria database", "space_group": "Imm2", "cell": {"a": 4.016, "b": 4.038, "c": 10.652}, "sites": [["Ca", "2a", 0, 0, 0], ["Cu", "2a", 0, 0, 0.3896], ["Cu", "2b", 0, 0.5, 0.7373], ["Al", "2b", 0, 0.5, 0.253], ["Si", "2a", 0, 0, 0.6101]]}}, "notes_on_the_results": {"notes": ["No lower state came from starting with parallel spins."]}, "run_times": {"relaxation_and_ground_state": ["The learned potential PET-MAD, first guess at the structure, which DFT may not use (5 atoms): 12 s on 4 vCPUs (Intel Xeon).", "r²SCAN single point, 5 runs (5 atoms): from 9 s (432 k-points, light settings) to 16 s (1,125 k-points) on 4 vCPUs (AMD EPYC), summing to 64 s.", "r²SCAN relaxation (5 atoms, 480 k-points, 6 steps): 21 s on 4 vCPUs (AMD EPYC).", "r²SCAN single point with band energies (5 atoms, 512 k-points, bands at 408 k-points): 30 s on 4 vCPUs (AMD EPYC).", "Together these used 8.5 vCPU-minutes."]}}